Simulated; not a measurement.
{"property": "charge levels of a point defect", "host": "silicon", "formula": "Si", "space_group": "Fd-3m", "defect": "Al on a site of Si", "symbol": "Al_Si", "method": "The defects' values and the gaps are calculated by DFT, and not measured. The main ones are the hybrid HSE06's, with r²SCAN's beside them where those were obtained. The program is the DFT code, a plane-wave PAW code, at 420 eV, with one mean-value k-point in each supercell. In every functional the cell is held at r²SCAN's lattice, and the host's sites and the distances between them are r²SCAN's. At each charge r²SCAN relaxed many starts in the small cell (sites, bonds made or broken, spins and random moves), and the best of those in the main cell. HSE06 then relaxed the best few at the charges that might be stable, with further starts where a carrier might settle on one atom. In the main cell the lowest states' energies add r²SCAN's change from that k-point to a 2×2×2 mesh. Charged cells have Kumagai and Oba's correction (Phys. Rev. B 89, 195205), by our own code, with the static permittivity. Band edges are the perfect crystal's in the same functional, a hybrid's from a coarse mesh plus r²SCAN's change to a fine one, and they aren't shifted to the measured gap. As a check of the size, r²SCAN's lowest structures were relaxed again in the large cell. There is no spin–orbit coupling, dispersion term or vibrational energy. Each run's spin is collinear and fixed. Open shells with no net spin were tried only on dangling bonds in a covalent crystal, or where some moments had turned over by themselves. Holes on separate anions were mostly tried only with parallel spins, so their net spin is undecided.", "known_error": "Against 60 measured levels of pairs, most of them in Si and none a deep one in an oxide, this method's HSE06 missed by 0.09 eV on average and by at most 0.42, so close levels or spins may be in the wrong order, and 14 of the 60 came out metastable or at or beyond a band's edge. Against 18 measured binding energies HSE06 missed by 0.21 eV on average and by at most 0.74, nearly always binding too strongly. Other functionals' values weren't checked against measurements. Levels in wide-gap oxides and nitrides are probably less sure, since they move with the share of exact exchange. The large cell moved about 95% of r²SCAN's levels and bindings by 0.09 eV or less, though it tends to move a layered host's further. Searching 61 defects again, with three times the random moves, found a lower state in HSE06 for 5 of them, by 0.2 to 0.5 eV, and at 7 of 183 stable charges.", "definitions": "Each charge has the lowest sites, shape and spin that were found for it, so a level may join states on unlike sites. Levels are thermodynamic. Stable charges, structures and unlabelled values are HSE06's. A level at or just beyond an edge is of a localised state, and may lie inside the real gap, above all where HSE06's is too narrow. Another functional's values are for the same charges, from its own valence band, and may lie outside its own gap. They're left out where no such state was obtained in it, or its lowest isn't counted. A state isn't counted if a carrier has over 30% of its weight spread on the far half of the atoms, so shallow, hydrogen-like levels are missing, and such a donor or acceptor shows as charged across the gap. Nor is one in which the host breaks down at an extreme charge, by joining its anions with more holes than the parts bring or by further atoms leaving their sites, though most that have a milder charge's shape do count, as do most pairs with v_O at +2. Such states weren't searched in full. A state's energy is its cell's less the perfect cell's, with its electrons exchanged at the valence band's top and no reservoir for its atoms. Its nearest atoms are in Å from its middle. An atom's moment is the spin in its share of the cell, which can be a neighbour's dangling bond's. A small v is a vacancy.", "notes_with_values_in_HSE06_unless_they_name_another_method": [], "band_gap_eV": {"HSE06": 1.14, "r2SCAN": 0.77}, "stable_charges_in_HSE06": [-1], "charge_transition_levels": [], "states": [{"method": "HSE06, with r²SCAN's change to the finer mesh in its energy", "charge": -1, "stable_for_fermi_levels_eV": [0.0, 1.14], "net_spin_μB": 0, "structure": "One Al lies on a 4-fold site of Si, with 4 Si at 2.41 to 2.42 Å.", "energy_eV": {"HSE06": 99.814}, "of_which_Kumagai_Oba_correction_eV": 0.109, "nearest_atoms": ["Al 0.00 0.00 0.00", "Si 1.39 -1.40 -1.39", "Si -1.40 1.39 -1.39", "Si 1.39 1.39 1.40", "Si -1.39 -1.40 1.40"]}], "search": {"charges_tried": [-3, -2, -1, 0, 1], "r2SCAN_relaxations_in_the_small_cell": 148, "r2SCAN_relaxations_in_the_main_cell": 5, "HSE06_relaxations": 1}, "host_crystal": {"lattice": "relaxed in r²SCAN", "primitive_cell_Å": ["0.0000 2.7221 -2.7221", "-2.7221 -2.7221 0.0000", "0.0000 2.7221 2.7221"], "atoms_Å": ["Si -2.0415 0.6805 -2.0416", "Si -0.6805 2.0416 2.0416"], "static_permittivity_in_r2SCAN_xx_yy_zz": [11.7, 11.7, 11.7], "supercells": {"small": {"atoms": 64, "nearest_image_Å": 10.9}, "main": {"atoms": 216, "nearest_image_Å": 16.3, "matrix": [[-3, -6, -3], [-3, 0, 3], [-3, 0, -3]], "k_point": [0.23, -0.23, -0.25]}, "large": {"atoms": 512, "nearest_image_Å": 21.8}}}, "run_times": ["search of many r²SCAN relaxations, four at a time, in the small cell, 5 runs (64 atoms): 233 to 766 s each on 16 vCPUs (AMD EPYC).", "r²SCAN relaxation, in the main cell, 6 runs: 70 to 199 s each on 8 vCPUs (AMD EPYC).", "HSE06 band edges, in the primitive cell (2 atoms): 7 s on 32 vCPUs (AMD EPYC).", "r²SCAN band edges, in the primitive cell, 2 runs (2 atoms): 6 to 14 s each on 32 vCPUs (AMD EPYC).", "HSE06 relaxation, in the main cell, 2 runs: 7 s each on one H100.", "r²SCAN single point, in the main cell on 2×2×2 k-points, 3 runs: 87 to 139 s each on 16 vCPUs (AMD EPYC).", "r²SCAN single point, in the main cell: 46 s on 8 vCPUs (AMD EPYC).", "r²SCAN relaxation, in the large cell: 113 s on 32 vCPUs (AMD EPYC).", "r²SCAN relaxation, in the large cell: 9 s on one H100."]}